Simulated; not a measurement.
{"formula": "YHf2B6", "space_group": "P6/mmm", "property": "orbital make-up of the electronic states", "method": {"name": "r²SCAN, with Löwdin's projections of the states", "program": "our DFT code", "known_error": "In our tests on 61 crystals, our DFT code and VASP agreed within 0.05 eV on a centre and 1 point on a share nine times in ten, but another choice of orbitals often changes a share by 10 to 60% of itself, and typically moves a centre by 0.1 eV, or by 0.3 for an early metal's d and 0.7 for a metal's p."}, "notes": ["Our DFT code projects the states on free atoms' orbitals, made orthogonal by Löwdin's method, and our own script averages over energy, so counts and shares are approximate.", "A shell's centre is the mean energy of the middle 80% of its filled states, over all its element's atoms, and its marks are the means around their 10% and 90% points. Its count includes its share of the bonds, so a formally empty shell has one too.", "Energies are from the Fermi level, and states are counted down to −17 eV. A shell may have gaps between its marks, so its centre is a mean and needn't be a level. Weight in a distant band can pull a mark far out, and the centre too.", "Densities of states are of both spins, and are converged to about 5%, except beside narrow peaks and in dips. Those at the Fermi level are averaged over about 0.1 eV, so beside a steep edge they take in its tail.", "The rest of the states lies in shells that aren't named, such as most elements' outer s, or in no orbital, as between the atoms. Most metals' empty p shells aren't projected on, so their neighbours' counts and shares take in part of that weight.", "The d shell of Y is wide enough to take in part of the neighbours' states, so its weight in the filled states and at the Fermi level can be too high.", "These states are calculated without spin–orbit coupling, which would split Hf 5d."], "values": {"filled_shells": {"Y 4d": {"electrons_per_atom": 2.2, "centre_eV": -3.42, "lower_mark_eV": -9.2, "upper_mark_eV": -0.5}, "Hf 5d": {"electrons_per_atom": 2.9, "centre_eV": -3.18, "lower_mark_eV": -8.8, "upper_mark_eV": -0.6}, "B 2p": {"electrons_per_atom": 2.5, "centre_eV": -4.01, "lower_mark_eV": -8.5, "upper_mark_eV": -1.6}}, "states_at_the_fermi_level_per_eV_per_atom": 0.16, "mean_states_per_eV_per_atom_in_ranges_from_the_fermi_level": {"−1.5 to 0 eV": 0.28, "−0.3 to 0 eV": 0.18, "0 to 0.3 eV": 0.14, "0 to 1.5 eV": 0.096}, "shares_at_the_fermi_level_percent": {"Hf 5d": 48, "B 2p": 27, "Y 4d": 22, "the rest": 3}, "states_at_the_fermi_level_per_eV_per_atom_of_its_element": {"Y 4d": 0.31, "Hf 5d": 0.33, "B 2p": 0.063}}, "structure": {"cell": {"a": 5.527, "c": 3.595}, "sites": [["Y", "1a", 0, 0, 0], ["Hf", "2c", "1/3", "2/3", 0], ["B", "6k", 0.3384, 0, 0.5]], "relaxed_in": "r²SCAN", "starting_structure": "a calculated one from the Alexandria database"}, "ground_state": {"method": "r²SCAN", "program": "our DFT code", "energy_above_hull_meV_per_atom": 33, "magnetic_order": "none"}, "notes_on_the_results": {"notes": ["Within 1.5 eV of the Fermi level the density of states, per eV and atom and averaged over about 0.1 eV, is highest (0.41) at −1.20 eV. Within 1.5 eV of the Fermi level it is lowest (0.054) at +0.85 eV."]}, "run_times": {"this_property": ["Our DFT code, r²SCAN single point with density of states (9 atoms, 640 k-points, 3,528-point k-mesh for the density of states): 31 s on 4 vCPUs (AMD EPYC)."]}}